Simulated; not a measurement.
{"formula": "Ni3(PO4)2", "space_group": "P-1", "property": "Bader charges", "method": {"name": "r²SCAN+U (U = 2.4 eV on Ni), with Bader's analysis of the density", "program": "our DFT code", "known_error": "In our tests on over 100 crystals, our DFT code's and VASP's mean charges of an element differed by 0.01 e in the median, and by about 0.3 e at most, in perchlorates, where our DFT code's match a calculation with all the electrons."}, "notes": ["A Bader charge is not an oxidation state: in a salt it's usually smaller, and in an alloy it also counts how the atoms share the space.", "Our own script averages the atoms' charges, and gives any maximum of the density on a bond between two like atoms of a non-metal or metalloid to those atoms.", "The remaining notes are on the crystal's structure and ground state.", "In our tests on oxides of divalent Mn or Ni, the gap in r²SCAN with a U was mostly too narrow, by up to 1.8 eV.", "r²SCAN+U can choose the wrong magnetic order, or give one to a crystal that really has none."], "structure": {"cell": {"a": 4.839, "b": 5.189, "c": 6.375, "alpha": 74.82, "beta": 87.43, "gamma": 66.96}, "sites": [["Ni", "1a", 0, 0, 0], ["Ni", "2i", 0.3044, 0.2408, 0.3002], ["P", "2i", 0.3551, 0.3723, 0.7772], ["O", "2i", 0.1379, 0.6881, 0.6902], ["O", "2i", 0.2487, 0.2268, -0.0093], ["O", "2i", 0.3274, 0.6365, 0.1786], ["O", "2i", 0.3839, 0.1847, 0.6186]], "relaxed_in": "r²SCAN+U (U = 2.4 eV on Ni)", "starting_structure": "a calculated one from the Open Quantum Materials Database"}, "values": {"mean_charges_e": {"Ni": 1.41, "P": 3.87, "O": -1.5}, "mean_basin_volumes_Å3": {"Ni": 10.1, "P": 2.7, "O": 13.3}}, "ground_state": {"method": "r²SCAN+U", "program": "our DFT code", "energy_above_hull_meV_per_atom": 52, "magnetic_order": "antiferromagnetic"}, "notes_on_the_results": {"notes": ["The remaining notes are on the crystal's structure and ground state.", "The crystal lies 52 meV per atom above another structure of this formula, a measured one (COD 9005770) in space group P2_1/c."]}, "run_times": {"this_property": ["Our DFT code, r²SCAN+U single point with Bader charges (26 atoms, 147 k-points, spin-polarised): 68 s on 16 vCPUs (AMD EPYC)."]}}